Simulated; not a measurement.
{"formula": "AuPaCl6", "space_group": "P-1", "property": "Mössbauer parameters", "of": {"nucleus": "197Au"}, "method": {"name": "r²SCAN+rVV10", "program": "dft", "known_error": "Those of linear gold(I) were 11 to 38% too small, and those of square-planar gold(III) up to 1.9 mm/s off, most of all where the measured one is near zero."}, "notes": ["Spin–orbit coupling is left out, which can move the gradients at and beside Au and Pa. In our tests it moved some heavy elements' by next to nothing, and Bi's in Bi₂Se₃ by over half.", "The remaining notes are on the crystal's structure and ground state.", "Few compounds of Pa have been made, so a missing competing phase is likelier than usual.", "Where empty 5f levels set the gap, that in r²SCAN+rVV10 can be far narrower than a hybrid functional's, and we haven't tested it against measurement.", "With spin–orbit coupling a gap in r²SCAN+rVV10 is usually too narrow, so it needn't be nearer the real one than the gap without."], "caution": "The crystal's structure or ground state is in some doubt; see the notes after the results.", "structure": {"cell": {"a": 6.275, "b": 6.549, "c": 6.328, "alpha": 69.75, "beta": 79.59, "gamma": 67.22}, "sites": [["Au", "1a", 0, 0, 0], ["Pa", "1e", 0.5, 0.5, 0], ["Cl", "2i", 0.1672, 0.4182, 0.2557], ["Cl", "2i", 0.2231, 0.8776, 0.7067], ["Cl", "2i", 0.5285, 0.7341, 0.2292]], "relaxed_in": "r²SCAN+rVV10", "starting_structure": "a calculated one from the Alexandria database"}, "values": {"sites": {"Au": {"isomer_shift_mm_per_s": null, "quadrupole_splitting_mm_per_s": -3.72, "Vzz_1e21_V_per_m2": -34.3, "asymmetry": 0.38, "Vzz_axis": "towards a neighbouring Cl"}}}, "ground_state": {"method": "r²SCAN+rVV10", "program": "dft", "energy_above_hull_meV_per_atom": 24, "magnetic_order": "none"}, "notes_on_the_results": {"notes": ["The parameters are for atoms at rest. Velocities are for the γ ray of 77.3 keV. The splitting has the sign of eQVzz, for the ground level's tabulated quadrupole moment Q of +547 mb (Stone, IAEA, INDC(NDS)-0833, 2021).", "At Au the isomer shift comes out as −0.74 mm/s.", "By Löwdin's projections in the DFT code, Au's d orbitals hold 9.69 electrons, and dxy + dx²−y² − (dxz + dyz)/2 − dz² is +0.24, with z along the axis of Vzz. These counts move charge from anions to cations, so they compare only between sites with like neighbours, and to about 0.03 electron. A positive imbalance makes Vzz more positive, but uneven p orbitals, which aren't counted, often outweigh it.", "The isomer shift is against a source in Pt, from the density at the nucleus by a straight line that is fitted to the measured shifts of 12 sites. It misses those by nearly a fifth of their range, so the shift isn't given as a value.", "The remaining notes are on the crystal's structure and ground state.", "The crystal's relaxation moved far from the starting structure."]}, "run_times": {"this_property": ["r²SCAN+rVV10 single point with electric field gradients (8 atoms, 210 k-points): 59 s on 4 vCPUs (Intel Xeon).", "r²SCAN+rVV10 single point (8 atoms, 210 k-points): 27 s on 16 vCPUs (Intel Xeon).", "Together these used 11 vCPU-minutes."]}}